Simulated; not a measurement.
{"formula": "BiMg2VO6", "space_group": "Cmcm", "property": "refractive index and optical absorption", "method": {"name": "r²SCAN with spin–orbit coupling, by independent particles, with the shift that would give HSE06's gap without the coupling, and without excitons, local fields or phonons", "program": "dft", "known_error": "In our tests it missed 15 measured gaps of compounds of Tl, Pb or Bi by 0.4 eV on average, mostly too low, and eight refractive indices were 4% too high."}, "notes": ["Each transition is smeared by 0.1 eV, which limits how well an onset is placed.", "The onsets share the error of HSE06's gap. In our tests on 35 oxides of early transition metals to which it gave over 4 eV, HSE06's gap was always wider than the measured one, mostly an edge of absorption, by 1.0 eV on average.", "The remaining notes are on the crystal's structure and ground state.", "With spin–orbit coupling a gap in r²SCAN is usually too narrow, so it needn't be nearer the real one than the gap without."], "structure": {"cell": {"a": 7.909, "b": 12.311, "c": 5.447}, "sites": [["Bi", "4c", 0, 0.0921, 0.25], ["Mg", "8g", 0.1918, 0.4114, 0.25], ["V", "4c", 0, 0.698, 0.25], ["O", "8e", 0.1692, 0, 0], ["O", "8f", 0, 0.3838, 0.0084], ["O", "8g", 0.1744, 0.7761, 0.25]], "relaxed_in": "r²SCAN", "starting_structure": "a calculated one from the Materials Project"}, "values": {"refractive_index_at_long_wavelengths": 2.01, "electronic_permittivity": 4.03, "refractive_index_at_589_nm": 2.07, "refractive_index_at_589_nm_by_polarisation": {"along a": 2.08, "along b": 2.02, "along c": 2.1}, "birefringence_at_long_wavelengths": 0.071, "birefringence_at_589_nm": 0.084, "abbe_number": 25, "onset_of_direct_absorption_at_1_per_μm_eV": 4.65, "onset_above_band_gap_eV": 0.27, "onset_of_direct_absorption_at_10_per_μm_eV": 4.9, "direct_absorption_at_589_nm_per_μm": 0, "efficiency_of_an_ideal_solar_cell_0.5_μm_thick_by_direct_absorption_percent": 0.0}, "ground_state": {"method": "r²SCAN", "program": "dft", "energy_above_hull_meV_per_atom": 6, "magnetic_order": "none"}, "notes_on_the_results": {"notes": ["Every transition is moved up by 0.93 eV, which without the coupling would make the least direct gap 4.69 eV, as in HSE06. The coupling narrows r²SCAN's least direct gap by 0.32 eV, to 3.45 eV, which the shift makes 4.38 eV. It narrows r²SCAN's band gap by 0.31 eV, and the same change turns the 4.69 eV in HSE06 into 4.38 eV.", "Some polarisation reaches 1 per μm at 4.46 eV, and at 4.94 eV all of them do, a spread of 0.48 eV. By axis, it is first reached at 4.91 eV along a, 4.94 eV along b and 4.46 eV along c.", "Up to 11 eV, the mean ε₂, smoothed, has peaks of 5.3 at 5.8 eV, 5.8 at 8.2 eV and 5.1 at 9.0 eV.", "Without the coupling, by the same functional and shift, absorption would reach 1 per μm at 4.69 eV, which is at its band gap of 4.69 eV; the spread between polarisations would be 0.32 eV; the index at 589 nm would be 2.05; the Abbe number would be 26.2; a film's efficiency would be 0.0%.", "The remaining notes are on the crystal's structure and ground state.", "Without spin–orbit coupling, a wide gap in r²SCAN of an oxide of Bi is typically within about 10% of the measured edge of absorption."]}, "run_times": {"this_property": ["r²SCAN single point (20 atoms, 48 k-points): 9 s on 4 vCPUs (AMD EPYC).", "HSE06 single point with band energies (20 atoms, 36 k-points, bands at 3 k-points): 59 s on 16 vCPUs (Intel Xeon).", "r²SCAN+SOC single point with band energies (20 atoms, 48 k-points, with a search for the band edges over many further k-points): 6.4 min on 16 vCPUs (Intel Xeon).", "r²SCAN+SOC single point with independent-particle optics (20 atoms, 90 k-points, 2,430-point k-mesh for the optics, 138 empty bands): 24 min on 32 vCPUs (AMD EPYC).", "r²SCAN single point with independent-particle optics (20 atoms, 90 k-points, 2,430-point k-mesh for the optics, 69 empty bands): 1.8 min on 16 vCPUs (AMD EPYC).", "r²SCAN single point with independent-particle optics (20 atoms, 75 k-points, 69 empty bands): 5.8 min on 4 vCPUs (AMD EPYC).", "Together these used 16 vCPU-hours."]}}